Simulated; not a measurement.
{"formula": "Cu2NiSiO5", "space_group": "C2/m", "property": "lattice thermal conductivity", "of": {"temperature_K": 600}, "method": {"name": "the phonons' Boltzmann equation with three-phonon, four-phonon and isotope scattering but none by spins, and wave-like tunnelling between branches, on forces from r²SCAN+U", "program": "The DFT code, phono3py 4.13 and FourPhonon 1.3, with our own scripts for the force constants", "known_error": "In our test of r²SCAN near 300 K on 7 crystals with such strongly damped phonons, it was typically a factor of 1.4 from the measured value, and mostly too low. None of those was a metal or a magnet, or held hydrogen."}, "notes": ["The crystal is taken as perfectly ordered, and any mixing of its elements on one kind of site, as in a solid solution, would usually lower the conductivity, and greatly if their masses differ widely.", "The conductivity is a mean over directions, for the perfect lattice as it is at 0 K, whether or not that survives to this temperature.", "The force constants were fitted to the forces in 40 randomly displaced supercells, with Born charges found by perturbation theory with PBEsol+U, on the crystal as relaxed in that, with a U of 7 eV on Cu and 6.2 eV on Ni.", "The strongest bonds set the cubic forces' share, which says little of a loosely held atom.", "The carriers' medians are weighted by the heat that each mode carries, and that of the free path needn't be the product of the other two. These medians follow whichever modes still carry the heat, so more scattering can raise them.", "The carriers' speed along a direction is only its part that way, and the figures that name no direction are of the mean.", "Branches are counted from the lowest at each wavevector.", "The phonons' mesh has 350 wavevectors, and a listed mode's share of the heat is that of all its equivalent wavevectors together. The modes nearest Γ also stand for the longer waves that the mesh misses, so their shares, and those of the lowest frequencies, depend on the mesh. The four-phonon rates are sampled at random, so the lifetime and share of a mode that is scattered mostly that way can be far off.", "Tunnelling between branches is in the conductivity, and is left out of the shares of the heat and of the medians.", "The grains' walls are taken to scatter every phonon. The values by axis within one grain have the bulk crystal's tunnelling.", "An element's sites are numbered in the order in which the structure lists them.", "The heat capacity and the diffusivity too are the vibrations' alone.", "Wavevectors q are in the reciprocal axes of the conventional cell.", "The remaining notes are on the crystal's structure and ground state.", "r²SCAN binds monovalent Cu in oxides too weakly against divalent Cu and the metal, by about 0.1 eV for each Cu atom in our test against measurement. So it makes Cu₂O unstable against CuO and Cu, though the real one is stable.", "r²SCAN+U can choose the wrong magnetic order, or give one to a crystal that really has none."], "caution": "Some of these results are doubtful; see the notes after them.", "values": {"conductivity_W_per_m_K": 2.6, "conductivity_by_axis_W_per_m_K": {"a": 2.7, "b": 2.2, "c": 3.6}, "principal_conductivities_W_per_m_K": [1.8, 2.2, 3.7], "isotopically_pure_conductivity_W_per_m_K": 2.6, "conductivity_in_100_nm_grains_W_per_m_K": 2.1, "conductivity_by_axis_within_one_100_nm_grain_W_per_m_K": {"a": 2.2, "b": 1.8, "c": 2.9}, "frequency_below_which_heat_is_carried_in_100_nm_grains_cm-1": {"50%": 67, "90%": 257}, "percent_of_heat_by_the_lowest_three_branches_in_100_nm_grains": 71, "lattice_thermal_diffusivity_mm2_per_s": 0.77, "isochoric_heat_capacity_MJ_per_m3_K": 3.34, "heat_carriers": {"median_free_path_nm": 23, "median_speed_km_per_s": 3.4, "median_lifetime_ps": 5.8, "percent_of_heat_capacity_that_carries_half_the_heat": 0.33}, "heat_carriers_along_the_best_direction": {"median_speed_km_per_s": 3.1, "median_lifetime_ps": 5.1, "percent_of_heat_capacity_that_carries_half_the_heat": 0.19}, "heat_carriers_along_the_worst_direction": {"median_speed_km_per_s": 2.3, "median_lifetime_ps": 7.1, "percent_of_heat_capacity_that_carries_half_the_heat": 0.13}, "frequency_below_which_heat_is_carried_cm-1": {"50%": 60, "90%": 202}, "percent_of_heat_by_frequency_cm-1": {"0 to 50": 45, "50 to 100": 33, "100 to 150": 8, "150 to 200": 4, "200 to 250": 2, "250 to 300": 1, "300 to 350": 1, "350 to 400": 1, "400 to 450": 1, "over 450": 4}, "percent_of_heat_by_branch": {"1": 22, "2": 35, "3": 21, "4": 2, "5": 1, "6": 1, "7 to 54": 18}, "modes_that_carry_the_most_heat": [{"branch": 1, "at": "q = (1/5, 0, −1/5)", "equivalent_wavevectors": 2, "frequency_cm-1": 34, "speed_km_per_s": 3.7, "lifetime_ps": 31, "percent_of_heat": 4.9}, {"branch": 2, "at": "q = (1/5, 1/7, 0)", "equivalent_wavevectors": 4, "frequency_cm-1": 39, "speed_km_per_s": 3.5, "lifetime_ps": 19, "percent_of_heat": 4.3}, {"branch": 2, "at": "q = (1/5, 0, 0)", "equivalent_wavevectors": 2, "frequency_cm-1": 27, "speed_km_per_s": 3.5, "lifetime_ps": 32, "percent_of_heat": 4.2}, {"branch": 3, "at": "q = (0, 0, 1/5)", "equivalent_wavevectors": 2, "frequency_cm-1": 66, "speed_km_per_s": 6.9, "lifetime_ps": 7.3, "percent_of_heat": 3.9}, {"branch": 2, "at": "q = (0, 1/7, 0)", "equivalent_wavevectors": 2, "frequency_cm-1": 30, "speed_km_per_s": 3.8, "lifetime_ps": 25, "percent_of_heat": 3.7}, {"branch": 3, "at": "q = (1/5, 0, −1/5)", "equivalent_wavevectors": 2, "frequency_cm-1": 70, "speed_km_per_s": 7.5, "lifetime_ps": 5.1, "percent_of_heat": 3.3}, {"branch": 3, "at": "q = (1/5, 0, 0)", "equivalent_wavevectors": 2, "frequency_cm-1": 45, "speed_km_per_s": 5.8, "lifetime_ps": 9.0, "percent_of_heat": 3.2}, {"branch": 1, "at": "q = (0, 0, 1/5)", "equivalent_wavevectors": 2, "frequency_cm-1": 30, "speed_km_per_s": 3.5, "lifetime_ps": 19, "percent_of_heat": 2.6}], "heat_capacity_weighted_anharmonic_linewidth_percent_of_frequency": 5.9, "cubic_forces_at_classical_thermal_displacements_percent_of_harmonic": 21, "four_phonon_percent_of_heat_carrying_phonons_scattering": 26, "tunnelling_percent_of_conductivity": 23}, "structure": {"cell": {"a": 9.343, "b": 6.249, "c": 7.91, "beta": 118.78}, "sites": [["Cu", "4e", 0.25, 0.25, 0], ["Cu", "4i", 0.1122, 0, 0.1997], ["Ni", "4h", 0, 0.2624, 0.5], ["Si", "4i", 0.2719, 0, 0.648], ["O", "4i", 0.1048, 0, 0.4335], ["O", "4i", 0.1288, 0, 0.9702], ["O", "4i", 0.4353, 0, 0.6276], ["O", "8j", 0.2433, 0.2174, 0.7447]], "relaxed_in": "r²SCAN+U (U = 2.4 eV on Ni)", "starting_structure": "a calculated one from the Open Quantum Materials Database"}, "ground_state": {"method": "r²SCAN+U", "program": "dft", "energy_above_hull_meV_per_atom": 42, "magnetic_order": "antiferromagnetic"}, "notes_on_the_results": {"notes": ["The direction of the lowest principal value lies 14° from the normal to b and c.", "The forces are those of the antiferromagnetic state that was calculated, at 0 K. Its spins then have less symmetry than the crystal, so the fit averages the force constants over their domains, and misses the harmonic forces by 0.8%. Heat that the spins carry is left out, and so is their scattering of phonons. That scattering would lower the lattice's part, above all where the spins are disordered. In our test at 300 K, MnF₂, MnO and MnTe, and NiO and Fe₂O₃ with a U, came out at 0.7 to 1.4 times their measured conductivities, but Cr₂O₃ at 3.4 times.", "The conductivity would be 32% higher without four-phonon scattering, and unchanged in the relaxation-time approximation.", "Our own correction for the longest sound waves, which phono3py's mesh samples poorly, gives 16% of the conductivity.", "Tunnelling isn't calculated again for the mean values without four-phonon scattering, with one isotope of each element and in grains, but is held at 0.59 W/(m K).", "By the fitted force constants, the lowest optical mode at Γ is 108 cm⁻¹, moving the atoms mostly along b, with 97% of its kinetic energy on Cu (97% on Cu2); and the lowest mode of the waves that double the cell, at the zone-boundary point q = (1, 0, 0), is 43 cm⁻¹, moving the atoms mostly along b, with 86% of its kinetic energy on Cu (61% on Cu2 and 25% on Cu1) and 11% on O.", "At 600 K its phonons are strongly damped. Heat then also shifts their frequencies, which is left out, and can change the value by a third or more.", "A separate calculation of its harmonic spectrum, by frozen waves, found no imaginary mode at its own wavevectors.", "The remaining notes are on the crystal's structure and ground state.", "In its magnetic order, a distortion shifts atoms by up to 0.02 Å, which is averaged out in the structure that is given.", "The crystal has moments on Cu, which has no U, and in our tests on such compounds the gap in r²SCAN+U was typically a third of HSE06's."]}, "run_times": {"this_property": ["Drawing of randomly displaced supercells: 3 s on 4 vCPUs (AMD EPYC).", "r²SCAN+U single point, 44 runs (spin-polarised): from 63 s (108 atoms, 2×2×2 k-mesh) to 6.5 min (180 atoms, 6 k-points) on 16 vCPUs, summing to 1.8 h.", "PBEsol+U single point, 2 runs (36 atoms, 24 k-points, spin-polarised): 30 to 44 s each on 4 vCPUs (AMD EPYC).", "PBEsol+U single point (36 atoms, 100 k-points, spin-polarised): 44 s on 16 vCPUs (AMD EPYC).", "PBEsol+U search for the lowest filling of the orbitals (36 atoms, 8 k-points, spin-polarised, light settings): 49 s on 4 vCPUs (AMD EPYC).", "PBEsol+U relaxation (36 atoms, 24 k-points, spin-polarised, 5 steps): 26 s on 16 vCPUs (AMD EPYC).", "PBEsol+U single point with band energies, 3 runs (36 atoms, 100 k-points, spin-polarised): from 83 s (bands at 27 k-points) to 5.6 min (bands at 72 k-points) on 16 vCPUs, summing to 8.8 min.", "PBEsol+U DFPT permittivity and Born charges with their ground state (36 atoms, 36 k-points, 96-point k-mesh for the field's response in a reduced basis, spin-polarised): 16 min on 16 vCPUs (AMD EPYC).", "phono3py and FourPhonon, phonon Boltzmann transport with three-phonon scattering and randomly sampled four-phonon processes, after a fit of force constants to given forces (18 atoms, 350 three-phonon q-points): 4.6 min on 16 vCPUs (AMD EPYC).", "Together these used 36 vCPU-hours."]}}